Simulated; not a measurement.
{"formula": "Pd5BiAs", "space_group": "P4/mmm", "property": "plasma frequency and Fermi velocity", "method": {"name": "r²SCAN", "program": "The DFT code and BoltzTraP2 26.3.1", "known_error": "In our tests on 28 metals, its plasma frequencies missed the measured ones by 13% in the median and were mostly too high, most of all in the magnets Fe and FeSn, at 1.7 and 2.6 times the measured."}, "notes": ["BoltzTraP2 interpolated the bands from 405 irreducible k-points. The sums over the Fermi surface are at 300 K, without spin–orbit coupling. The plasma frequency is Drude's, unscreened. All electrons are taken to have one mean free path λ, which isn't calculated. Correlations that make electrons heavier are left out."], "structure": {"cell": {"a": 4.069, "c": 7.208}, "sites": [["Pd", "1a", 0, 0, 0], ["Pd", "4i", 0, 0.5, 0.2974], ["Bi", "1c", 0.5, 0.5, 0], ["As", "1b", 0, 0, 0.5]], "relaxed_in": "r²SCAN", "starting_structure": "a calculated one, made by putting other elements into a structure from the Materials Project or the Crystallography Open Database and relaxing it with the learned potential PET-OMat"}, "values": {"plasma_frequency_eV": 4.4, "rms_fermi_velocity_1e5_m_per_s": 4.23, "resistivity_times_mean_free_path_1e-16_ohm_m2": 12.8, "lowest_plasma_frequency_eV": 4.29, "highest_plasma_frequency_eV": 4.45, "resistivity_times_mean_free_path_along_best_axis_1e-16_ohm_m2": 11.8, "resistivity_times_mean_free_path_along_worst_axis_1e-16_ohm_m2": 15.2}, "ground_state": {"method": "r²SCAN", "program": "dft", "energy_above_hull_meV_per_atom": 2, "magnetic_order": "none"}, "notes_on_the_results": {"notes": ["The plasma frequency is 4.45 eV in the ab plane and 4.29 along c, with a root mean square of 4.40. On their own k-mesh, these sums have 0.71 states per eV and atom at the Fermi level.", "The resistivity times λ is 11.8 × 10⁻¹⁶ Ω m² in the ab plane and 15.2 along c, with a harmonic mean of 12.8."]}, "run_times": {"this_property": ["r²SCAN single point with band energies, 2 runs (7 atoms, 384 k-points): 15 s (bands at 75 k-points) and 17 s (bands at 168 k-points) on 4 vCPUs (AMD EPYC).", "r²SCAN single point with band energies, 3 runs (7 atoms, 384 k-points): from 7 s (bands at 405 k-points) to 14 s (bands at 320 k-points) on 16 vCPUs (AMD EPYC), summing to 35 s.", "BoltzTraP2, band interpolation and Boltzmann transport, 3 runs (7 atoms, 5 bands): from 6 s (75 irreducible k-points) to 7 s (405 irreducible k-points) on 4 vCPUs (Intel Xeon), summing to 20 s.", "Together these used 13 vCPU-minutes."]}}